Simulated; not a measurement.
{"formula": "Sc3RhC4", "space_group": "C2/m", "property": "Bader charges", "method": {"name": "r²SCAN, with Bader's analysis of the density", "program": "our DFT code", "known_error": "In our tests on over 100 crystals, our DFT code's and VASP's mean charges of an element differed by 0.01 e in the median, and by about 0.3 e at most, in perchlorates, where our DFT code's match a calculation with all the electrons."}, "notes": ["A Bader charge is not an oxidation state: in a salt it's usually smaller, and in an alloy it also counts how the atoms share the space.", "Our own script averages the atoms' charges, and gives any maximum of the density on a bond between two like atoms of a non-metal or metalloid to those atoms.", "Electrons between the atoms, as in an electride, count as an atom's unless the density has a maximum there."], "structure": {"cell": {"a": 5.606, "b": 12.251, "c": 5.605, "beta": 105.58}, "sites": [["Sc", "4g", 0, 0.1886, 0], ["Sc", "4h", 0, 0.3103, 0.5], ["Sc", "4i", 0.2398, 0, 0.7604], ["Rh", "4i", 0.2706, 0, 0.2708], ["C", "8j", 0.0784, 0.1287, 0.4179], ["C", "8j", 0.0816, 0.3708, 0.9216]], "relaxed_in": "r²SCAN", "starting_structure": "a measured one from the Crystallography Open Database"}, "values": {"mean_charges_e": {"Sc": 1.69, "Rh": -0.26, "C": -1.2}, "mean_basin_volumes_Å3": {"Sc": 9.5, "Rh": 16.2, "C": 12.0}}, "ground_state": {"method": "r²SCAN", "program": "our DFT code", "energy_above_hull_meV_per_atom": 0, "magnetic_order": "none"}, "run_times": {"this_property": ["Our DFT code, r²SCAN single point with Bader charges (16 atoms, 480 k-points): 18 s on 16 vCPUs (AMD EPYC)."]}}